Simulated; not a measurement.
{"formula": "HgCd3Te4", "space_group": "I-42m", "property": "electronic permittivity and Born charges", "method": {"name": "HSE06 perturbation theory, with the ions held, on the structure from r²SCAN+rVV10", "program": "dft", "known_error": "In our tests of HSE06 on 19 crystals without moments, the electronic permittivity was typically 2% from the measured one, and at worst 35% too low."}, "notes": ["Those differ slightly, which adds to the error of any difference between the runs, and can by itself fail a check.", "The structure's stability wasn't tested in HSE06.", "The values leave out spin–orbit coupling.", "The remaining notes are on the crystal's structure and ground state.", "Without spin–orbit coupling, a narrow gap in r²SCAN+rVV10 of a compound of Sb, Te, Hg or Tl can be too wide as well as too narrow.", "With spin–orbit coupling a gap in r²SCAN+rVV10 is usually too narrow, so it needn't be nearer the real one than the gap without."], "caution": "Some of these results are doubtful; see the notes after them.", "values": {"electronic_permittivity": null, "refractive_index": null, "principal_refractive_indices": null, "birefringence": null, "reflectance_below_the_gap": null, "electronic_polarisability_Å3_per_formula_unit": null, "electronic_permittivity_tensor": null, "born_charges_e": null}, "structure": {"cell": {"a": 6.518, "c": 13.042}, "sites": [["Hg", "2a", 0, 0, 0], ["Cd", "2b", 0, 0, 0.5], ["Cd", "4d", 0, 0.5, 0.25], ["Te", "8i", 0.2494, 0.2494, 0.3747]], "relaxed_in": "r²SCAN+rVV10", "starting_structure": "a calculated one from the Alexandria database"}, "ground_state": {"method": "r²SCAN+rVV10", "program": "dft", "energy_above_hull_meV_per_atom": 3, "magnetic_order": "none"}, "notes_on_the_results": {"notes": ["The numbers that follow are only as calculated, and are too unsure to count as results. The response to a field didn't converge with the k-points of our usual mesh, and no finer one was run.", "Electronic permittivity ε∞, with the ions held: 7.46 in the plane of a and b and 7.45 along c, with a mean of 7.46. Well below the gap and above the vibrations, the mean gives a refractive index of 2.730, and the birefringence is 0.001, with the lower index for a field along c.", "Born charges in e, as means over directions: Hg +2.74, Cd1 +2.25, Cd2 +2.24, Te −2.37.", "Where the gap without exact exchange is narrow or closed, as it is here, HSE06's electronic permittivity can be far off."]}, "run_times": {"this_property": ["HSE06 single point (8 atoms, 32 k-points): 25 s on 16 vCPUs (AMD EPYC).", "HSE06 DFPT permittivity and Born charges with their ground state (8 atoms, 32 k-points): 8.6 min on 32 vCPUs (AMD EPYC).", "r²SCAN DFPT permittivity and Born charges with their ground state (8 atoms, 32 k-points): 3.2 min on 4 vCPUs (AMD EPYC).", "r²SCAN DFPT permittivity and Born charges with their ground state (8 atoms, 147 k-points, further k-points of its own for the field's response): 2.8 min on 4 vCPUs (Intel Xeon 6975P-C).", "Together these used 5.1 vCPU-hours."]}}